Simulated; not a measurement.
{"formula": "BaCuCrS3", "space_group": "Cmcm", "property": "Bader charges", "method": {"name": "r²SCAN, with Bader's analysis of the density", "program": "our DFT code", "known_error": "In our tests on over 100 crystals, our DFT code's and VASP's mean charges of an element differed by 0.01 e in the median, and by about 0.3 e at most, in perchlorates, where our DFT code's match a calculation with all the electrons."}, "notes": ["A Bader charge is not an oxidation state: in a salt it's usually smaller, and in an alloy it also counts how the atoms share the space.", "Our own script averages the atoms' charges, and gives any maximum of the density on a bond between two like atoms of a non-metal or metalloid to those atoms.", "The remaining notes are on the crystal's structure and ground state.", "r²SCAN can choose the wrong magnetic order, or give one to a crystal that really has none."], "caution": "The crystal's structure or ground state is in some doubt; see the notes after the results.", "structure": {"cell": {"a": 3.823, "b": 13.205, "c": 9.531}, "sites": [["Ba", "4c", 0, 0.2518, 0.25], ["Cu", "4c", 0, 0.5327, 0.25], ["Cr", "4a", 0, 0, 0], ["S", "4c", 0, 0.9387, 0.25], ["S", "8f", 0, 0.3799, 0.5446]], "relaxed_in": "r²SCAN", "starting_structure": "a calculated one from the Alexandria database"}, "values": {"mean_charges_e": {"Ba": 1.46, "Cu": 0.49, "Cr": 1.4, "S": -1.12}, "mean_basin_volumes_Å3": {"Ba": 24.8, "Cu": 11.7, "Cr": 10.4, "S": 24.4}}, "ground_state": {"method": "r²SCAN", "program": "our DFT code", "energy_above_hull_meV_per_atom": 21, "magnetic_order": "ferromagnetic"}, "notes_on_the_results": {"notes": ["The remaining notes are on the crystal's structure and ground state.", "Calculated moments can open a gap as narrow as this crystal's in one that is really a metal, as r²SCAN's do in TaSe₂, though a real gap may also be wider."]}, "run_times": {"this_property": ["Our DFT code, r²SCAN single point with Bader charges (12 atoms, 160 k-points, spin-polarised): 65 s on 4 vCPUs (AMD EPYC)."]}}